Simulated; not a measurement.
{"formula": "BeGeN2", "space_group": "I-42d", "property": "refractive index and optical absorption", "method": {"name": "r²SCAN by independent particles, moved to HSE06's gap, without excitons, local fields, phonons or spin–orbit coupling", "program": "dft", "known_error": "In our tests on 54 crystals with direct gaps over 1.2 eV, it missed the refractive index measured below the gap by 3% on average, while Abbe numbers were about a quarter too high, and absorption near the edge was often only half the measured."}, "notes": ["The remaining notes are on the crystal's structure and ground state.", "The gap in r²SCAN is typically 20 to 30% too narrow, by our tests."], "values": {"refractive_index_at_long_wavelengths": 2.17, "electronic_permittivity": 4.72, "refractive_index_at_589_nm": 2.21, "refractive_index_at_589_nm_by_polarisation": {"across c": 2.22, "along c": 2.21}, "birefringence_at_long_wavelengths": 0.012, "birefringence_at_589_nm": 0.013, "abbe_number": 40, "onset_of_direct_absorption_at_1_per_μm_eV": 4.76, "onset_above_band_gap_eV": 0.3, "onset_of_direct_absorption_at_10_per_μm_eV": 5.49, "direct_absorption_at_589_nm_per_μm": 0, "efficiency_of_an_ideal_solar_cell_0.5_μm_thick_by_direct_absorption_percent": 0.0}, "structure": {"cell": {"a": 4.177, "c": 8.429}, "sites": [["Be", "4a", 0, 0, 0], ["Ge", "4b", 0, 0, 0.5], ["N", "8d", 0.2321, 0.25, 0.125]], "relaxed_in": "r²SCAN", "starting_structure": "a calculated one from the Alexandria database"}, "ground_state": {"method": "r²SCAN", "program": "dft", "energy_above_hull_meV_per_atom": 0, "magnetic_order": "none"}, "notes_on_the_results": {"notes": ["Every transition is moved up by 0.67 eV, which makes the least direct gap 4.51 eV, as in HSE06. The band gap in HSE06 is 4.46 eV, and without phonons nothing is absorbed between the two.", "The transition across r²SCAN's least direct gap, at Γ, is forbidden or nearly so: its Kane energy 2|p|²/m is under 0.01 eV. The first transition at that point whose mean Kane energy is 1 eV or more lies 0.22 eV higher.", "The polarisations' onsets lie close together: their spread, from where one reaches 1 per μm to where all do, is 0.06 eV.", "Up to 12 eV, the mean ε₂, smoothed, has a peak of 8.5 at 8.5 eV.", "The onsets share the error of HSE06's gap. In our tests on crystals other than halides to which it gave 4 to 6 eV, HSE06 missed 14 measured band gaps by 0.4 eV on average, nearly always too narrow, and 28 edges of absorption by as much, either way."]}, "run_times": {"this_property": ["HSE06 single point with band energies (8 atoms, 75 k-points, bands at 1 k-point): 7 s on 16 vCPUs (AMD EPYC).", "r²SCAN single point with independent-particle optics, 2 runs (8 atoms, 245 k-points): 5 s (1 k-point for the optics, 13 empty bands) and 29 s (20 empty bands) on 4 vCPUs (AMD EPYC).", "Together these used 4.1 vCPU-minutes."]}}